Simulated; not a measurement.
{"formula": "Na2B8O13", "space_group": "P2_1/c", "property": "relaxed structure and ground state", "method": {"name": "PBEsol", "program": "dft", "in_general": "The crystal is relaxed with density functional theory in a plane-wave PAW code, using PBEsol, a GGA functional, with spin. DFT starts from a learned potential's guess (PET-MAD or PET-OMat) where that lies near the starting structure, and from the starting structure too where the guess goes far. A few collinear magnetic orders are tried wherever a moment survives, and the relaxation keeps the starting symmetry unless such an order lowers it. All this is at 0 K, for perfectly ordered crystals, without zero-point energy, spin–orbit coupling, a Hubbard U or long-range dispersion forces."}, "structure": {"cell": {"a": 8.484, "b": 17.9, "c": 6.538, "beta": 95.72}, "sites": [["Na", "4e", 0.0403, 0.1381, 0.4171], ["Na", "4e", 0.4172, 0.6007, 0.457], ["B", "4e", 0.016, 0.673, 0.5136], ["B", "4e", 0.1907, 0.0814, 0.9396], ["B", "4e", 0.1978, 0.0112, 0.5932], ["B", "4e", 0.2391, 0.2154, 0.9189], ["B", "4e", 0.2562, 0.5072, 0.7417], ["B", "4e", 0.2555, 0.7457, 0.9722], ["B", "4e", 0.3113, 0.6093, 0.9942], ["B", "4e", 0.4795, 0.2035, 0.4448], ["O", "4e", 0.0434, 0.1043, 0.0268], ["O", "4e", 0.0754, 0.2287, 0.9082], ["O", "4e", 0.1495, 0.0636, 0.7224], ["O", "4e", 0.1648, 0.6903, 0.46], ["O", "4e", 0.1835, 0.0333, 0.3868], ["O", "4e", 0.1997, 0.6752, 0.9706], ["O", "4e", 0.2507, 0.5588, 0.1447], ["O", "4e", 0.2722, 0.0201, 0.0506], ["O", "4e", 0.3021, 0.1469, 0.9447], ["O", "4e", 0.321, 0.2188, 0.4015], ["O", "4e", 0.322, 0.5753, 0.7933], ["O", "4e", 0.4174, 0.7393, 0.4856], ["O", "4e", 0.4686, 0.6335, 0.0821]], "relaxed_in": "PBEsol", "starting_structure": "a measured one from the Crystallography Open Database", "before_relaxation": {"space_group": "P2_1/c", "cell": {"a": 8.429, "b": 17.796, "c": 6.542, "beta": 96.49}, "sites": [["Na", "4e", 0.0367, 0.1374, 0.4181], ["Na", "4e", 0.4234, 0.5994, 0.459], ["B", "4e", 0.0231, 0.6733, 0.5148], ["B", "4e", 0.1859, 0.0818, 0.9384], ["B", "4e", 0.199, 0.0115, 0.5938], ["B", "4e", 0.2327, 0.216, 0.9183], ["B", "4e", 0.2561, 0.5058, 0.7429], ["B", "4e", 0.2626, 0.7448, 0.9731], ["B", "4e", 0.3181, 0.6079, 0.9918], ["B", "4e", 0.4724, 0.2023, 0.4463], ["O", "4e", 0.0363, 0.1046, 0.0232], ["O", "4e", 0.0693, 0.2287, 0.9068], ["O", "4e", 0.1474, 0.0622, 0.7236], ["O", "4e", 0.171, 0.691, 0.4608], ["O", "4e", 0.1824, 0.0334, 0.3888], ["O", "4e", 0.2062, 0.6745, 0.969], ["O", "4e", 0.2563, 0.5578, 0.1435], ["O", "4e", 0.2702, 0.0218, 0.0526], ["O", "4e", 0.2964, 0.148, 0.9417], ["O", "4e", 0.3143, 0.2179, 0.403], ["O", "4e", 0.3257, 0.573, 0.7921], ["O", "4e", 0.4237, 0.7405, 0.4891], ["O", "4e", 0.4761, 0.6324, 0.0766]]}}, "values": {"volume_Å3_per_atom": 10.74, "density_g_per_cm3": 2.29, "formation_energy_eV_per_atom": -2.452, "band_gap_eV": 5.45, "least_direct_gap_eV": 5.45, "magnetic_order": "none"}, "measured": ["The calculation began from the structure of COD 8103738 (Zeitschrift fuer Kristallographie (149,1979-) 217 444 2002)."], "notes_on_the_results": {"notes": ["Relaxed Na₂B₈O₁₃: space group P2_1/c, 92 atoms in the primitive cell, 10.74 Å³ per atom, 2.29 g/cm³", "Neighbours: Na1 has 7 O at 2.25 to 2.84 Å [1 more O at 3.02 Å]. Na2 has 8 O (7 at 2.46 to 2.68 and 1 at 3.01 Å). B1, B3, B4, B5, B6 and B8 have 3 O at 1.34 to 1.40 Å. B2 and B7 have 4 O at 1.45 to 1.51 Å. O1, O2, O3, O4, O11, O12 and O13 have 2 B at 1.34 to 1.48 Å (116 to 134° apart) and 1 Na at 2.40 to 2.68 Å. O5 has 2 B at 1.39 and 1.40 Å (121° apart) and 1 Na at 2.25 Å. O6 and O9 have 2 B (1 at 1.34 to 1.35 and 1 at 1.51 Å) (118 to 121° apart) and 1 Na at 2.33 to 2.54 Å. O7 and O8 have 2 B at 1.36 to 1.47 Å (122 to 130° apart) and 2 Na (1 at 2.48 to 2.59 and 1 at 2.84 to 3.01 Å). O10 has 2 B at 1.37 and 1.38 Å (130° apart) and 1 Na at 2.80 Å. The shortest Na–B distance is 2.82 Å and Na–Na 3.89 Å.", "Formation energy: −2.452 eV per atom, from bcc Na (space group Im-3m), α-rhombohedral B (space group R-3m) and O₂ molecules.", "Magnetism: no moments survive from a start with parallel spins.", "Band gap (PBEsol): 5.45 eV, direct, at Γ."]}, "run_times": {"this_calculation": ["The learned potential PET-MAD, first guess at the structure, which DFT may not use (92 atoms): 47 s on 4 vCPUs (AMD EPYC).", "PBEsol single point, 2 runs (92 atoms): 22 s (12 k-points, spin-polarised) and 39 s (48 k-points) on 16 vCPUs (Intel Xeon).", "PBEsol relaxation (92 atoms, 12 k-points, 9 steps): 30 s on 16 vCPUs (Intel Xeon).", "PBEsol single point with band energies, 2 runs (92 atoms, 12 k-points): 16 s (bands at 5 k-points) and 60 s (bands at 34 k-points) on 16 vCPUs (Intel Xeon).", "Together these used 48 vCPU-minutes."]}}